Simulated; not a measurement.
{"formula": "C12H24Cl2CuN4O18Sr2", "space_group": "P-1", "property": "effective masses", "method": {"name": "r²SCAN+rVV10 without spin–orbit coupling or phonons, as the bare bands' conductivity masses, averaged over each edge's carriers at 300 K", "program": "The DFT code and BoltzTraP2 26.3.1"}, "notes": ["A carrier's mass is the harmonic mean over directions.", "The distance to the next band is the least at one k-point, among the states within 0.1 eV of the edge.", "A density-of-states mass is that of one band with both spins which would hold as many carriers.", "The moments are held in their order, which a real crystal may have lost at 300 K. Another order, even of nearly the same energy, can halve or double a heavy mass.", "Values are capped at 50 mₑ. A heavier mass is only rough, and the interpolation's noise can make it far too light.", "Coordinates of k are in the reciprocal axes of the conventional cell.", "The remaining notes are on the crystal's structure and ground state.", "r²SCAN binds monovalent Cu in oxides too weakly against divalent Cu and the metal, by about 0.1 eV for each Cu atom in our test against measurement. So it makes Cu₂O unstable against CuO and Cu, though the real one is stable. r²SCAN binds monovalent Cu in halides too weakly against divalent Cu and the metal, by 0.3 to 0.5 eV for each Cu atom in our tests against measurement. So it makes the real CuCl, CuBr and CuI unstable, and halides with less Cu too stable.", "Without a U, the gap in r²SCAN+rVV10 of a compound with moments on an open d shell can be several times too narrow.", "r²SCAN+rVV10 can choose the wrong magnetic order, or give one to a crystal that really has none."], "caution": "Some of these results are doubtful; see the notes after them.", "structure": {"cell": {"a": 6.581, "b": 7.536, "c": 13.238, "alpha": 82.24, "beta": 80.1, "gamma": 80.64}, "sites": [["Sr", "2i", 0.2632, 0.1133, 0.4014], ["Cu", "1a", 0, 0, 0], ["C", "2i", 0.0108, 0.9443, 0.2091], ["C", "2i", 0.1594, 0.1537, 0.8064], ["C", "2i", 0.2761, 0.2347, 0.6146], ["C", "2i", 0.2828, 0.245, 0.7272], ["C", "2i", 0.3397, 0.2293, 0.9245], ["C", "2i", 0.4562, 0.3271, 0.8444], ["O", "2i", 0.034, 0.9651, 0.2974], ["O", "2i", 0.1146, 0.4431, 0.1244], ["O", "2i", 0.1352, 0.4247, 0.3248], ["O", "2i", 0.1234, 0.0009, 0.1255], ["O", "2i", 0.14, 0.8147, 0.5054], ["O", "2i", 0.1618, 0.3519, 0.5655], ["O", "2i", 0.398, 0.1057, 0.577], ["O", "2i", 0.4228, 0.0985, 0.2149], ["O", "2i", 0.406, 0.6969, 0.6462], ["N", "2i", 0.1889, 0.1483, 0.9046], ["N", "2i", 0.4267, 0.3369, 0.7469], ["H", "2i", -0.0022, 0.3931, 0.1081], ["H", "2i", 0.0229, 0.5054, 0.3612], ["H", "2i", 0.1137, 0.7227, 0.4667], ["H", "2i", 0.1559, 0.5281, 0.0649], ["H", "2i", 0.1228, 0.4445, 0.2512], ["H", "2i", 0.2374, 0.7546, 0.5522], ["H", "2i", 0.3182, 0.0785, 0.175], ["H", "2i", 0.3647, 0.2221, 1.0037], ["H", "2i", 0.3182, 0.741, 0.7066], ["H", "2i", 0.4262, 0.6002, 0.1393], ["H", "2i", 0.4898, 0.8225, 0.8312], ["H", "2i", 0.5497, 0.4313, 0.3317], ["Cl", "2i", 0.2614, 0.7022, 0.9339]], "relaxed_in": "r²SCAN+rVV10", "starting_structure": "a measured one from the Crystallography Open Database"}, "values": {"electron_mass_mₑ": "over 50", "electron_masses_by_direction_mₑ": {"at 18° from a": "over 50", "at 19° from the normal to the ab plane": "over 50", "at 6° from the normal to the ac plane": "over 50"}, "electron_mass_within_layers_mₑ": "over 50", "electron_density_of_states_mass_mₑ": 14, "effective_density_of_conduction_states_at_300_K_per_cm3": 1.4e+21, "conduction_bottom_at": "zone-boundary point k = (0, 0.5, 0)", "distance_to_the_next_conduction_band_of_its_spin_eV": 0.59, "distance_to_the_conduction_bottom_of_the_other_spin_eV": 0.57, "hole_mass_mₑ": "over 50", "hole_masses_by_direction_mₑ": {"along [1−10]": 19, "at 8° from [110]": "over 50", "normal to the ab plane": "over 50"}, "hole_mass_within_layers_mₑ": "over 50", "hole_density_of_states_mass_mₑ": 11, "effective_density_of_valence_states_at_300_K_per_cm3": 8.7e+20, "valence_top_at": "near k = (−0.23, 0.23, 0.29)", "distance_to_the_next_valence_band_of_its_spin_eV": 0.97, "distance_to_the_valence_top_of_the_other_spin_eV": 0.28}, "ground_state": {"method": "r²SCAN+rVV10", "program": "dft", "energy_above_hull_meV_per_atom": 131, "magnetic_order": "ferromagnetic", "kind_of_order_is_decided_in_this_method": false}, "notes_on_the_results": {"notes": ["Electrons, whose edge lies at the zone-boundary point k = (0, 0.5, 0): 2400 mₑ at 18° from a, 3500 at 19° from the normal to the ab plane and 6800 at 6° from the normal to the ac plane, with a harmonic mean of 3500. Within the layers the mass runs from 2400 mₑ at 17° from a to 3500 at 18° from the normal to the ab plane, with a harmonic mean of 2800. Their density-of-states mass, that of one band with both spins which would hold as many carriers as all their valleys do, is 14.3 mₑ. At the edge's own wavevector, the next band of its spin lies 0.77 eV higher. Among the states within 0.1 eV of the edge, that vertical distance falls to about 0.59 eV. The other spin's edge lies about 0.57 eV higher.", "The valence band comes within 0.02 eV of its top at the zone-boundary point k = (0, 0.5, 0) too.", "Holes, whose edge lies at a point near k = (−0.23, 0.23, 0.29): 18.8 mₑ along [1−10], 390 at 8° from [110] and 8700 normal to the ab plane, with a harmonic mean of 54. Within the layers the mass runs from 50 mₑ at 8° from a to 5000 at 2° from c, with a harmonic mean of 99. Their band comes within 0.02 eV of that edge at the zone-boundary point k = (0, 0.5, 0), where the gap counts as direct. Their density-of-states mass, that of one band with both spins which would hold as many carriers as all their valleys do, is 10.6 mₑ. At the edge's own wavevector, the next band of its spin lies 1.05 eV lower. Among the states within 0.1 eV of the edge, that vertical distance falls to about 0.97 eV. The other spin's edge lies about 0.28 eV lower.", "HSE06 puts the conduction bottom at zone-boundary point k = (0, 0, 0.5), so the electrons' masses may differ from these.", "HSE06 puts the valence top at zone-boundary point k = (0, 0.5, 0.5), so the holes' masses may differ from these.", "The gap of these bands, 1.58 eV, is well under HSE06's, 3.66, but HSE06 can overstate the gaps of such compounds, so either may be the nearer.", "The remaining notes are on the crystal's structure and ground state.", "Its volume ends 5% smaller than in the measured structure from which it began. The calculation leaves out thermal and zero-point expansion.", "The magnetic order is undecided, since the lowest states are too close to rank with confidence."], "on_the_method": {"known_error": "We have no test on magnets or on bands as narrow as its electrons' and holes', whose masses depend strongly on the functional, and whose real carriers often hop as small polarons."}}, "run_times": {"this_property": ["r²SCAN+rVV10 single point with band energies, 5 runs (63 atoms, 72 k-points, spin-polarised): from 47 s (bands at 1 k-point) to 4.3 min (bands at 320 k-points) on 16 vCPUs (AMD EPYC), summing to 12 min.", "BoltzTraP2, band interpolation and Boltzmann transport (63 atoms, 4 bands, 50 irreducible k-points): 2 s on 4 vCPUs (Intel Xeon).", "Together these used 3.1 vCPU-hours."]}}